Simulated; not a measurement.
{"material": "amorphous SiO₂/largely crystalline HfO₂ with an oxide layer of Sr, at 10.9×10¹⁴ cations/cm²", "family": "thinner and thicker dipole layers between amorphous silica and largely crystalline hafnia", "design": {"dopant": "Sr", "codopant": null, "share": 50, "cations": 12}, "added_cations_1e14_per_cm2": {"Sr": 10.88}, "method": "Learned potentials made this structure. NEP89 quenched the two films, and PET-MAD relaxed them, and then, with every mass set to 25 u, melted the middle of the stack at 5000 K, held it at 3200 K for 4.5 ps, cooled it to 1400 K in 9 ps and then to 100 K, and relaxed it. r²SCAN at 500 eV (PAW, Γ point, dipole correction) then relaxed it for up to 12 steps, towards 0.12 eV/Å. Atoms tagged 0 stayed where the potentials put them, and those tagged 2 moved as one body. The undoped stacks' and crystalline oxides' values were calculated beforehand in the DFT code, with the same PAW files. A threshold shift is the vacuum step of a blank, which is the same stack with a layer of HfO₂, less this stack's. The blank's layer has as many cations as this one. What HSE06 adds to the blank is taken from a blank with eight. No cell was tested for whether bonds still join the silica to the hafnia.", "check_against_measurements": "At this dose the method failed its check. With La, Al and Y, mean shifts from the blank were 0.37 V off, where predicting no shift gives 0.29, though the three came out in the measured order. From the stack with no layer, which wasn't the check's zero, they were 0.20 V off. The measured values were interpolated or scaled from other doses, and the other elements and quantities are unchecked at this one. Measured with Sr alone, in other stacks: the most negative of five caps of unknown dose (Kirsch et al., Applied Physics Letters, 2008), whose shifts were 0.25 to 0.6 V in size (Sivasubramani et al., VLSI Symposium 2007).", "limits": "There is no silicon channel, gate metal or fixed charge, and the layer was put at the interface by hand. The potentials have no explicit long-range electrostatics. PET-MAD's energies favour large dipoles more than r²SCAN's do, so it probably exaggerates differences between layers. The slab's free faces can set its gap. The melt's height is fixed by an assumed volume for each oxide, which the added thickness mostly repeats.", "note": "This is one small glass. Its step scatters from glass to glass by 0.6 to 1.2 V, depending on the layer, so only the mean of many is a prediction. A state's shares are as the DFT code divides it among the atoms, and another division would give other shares.", "zero_of_the_shifts": "The blank only adds HfO₂ to HfO₂, which should shift nothing, yet its vacuum step lies 0.41 ± 0.05 V from that of the stack with no layer, for an unknown cause. So the zero of these shifts is unsure by about that much, and those from the blank were mostly more negative than the measured ones.", "threshold_shift_of_all_cells_V": {"mean": -1.608, "standard_error": 0.092, "cells": 128, "mean_from_the_stack_with_no_layer": -1.198}, "r2SCAN": {"vacuum_step_hafnia_less_silica_eV": 0.194, "slab_gap_eV": 2.881, "highest_filled_state_shares": {"Si": 0.0, "O": 0.92, "Hf": 0.0, "Sr": 0.08}, "lowest_empty_state_shares": {"Si": 0.29, "O": 0.68, "Hf": 0.0, "Sr": 0.03}, "threshold_shift_V": -1.24, "largest_force_left_eV_per_angstrom": 0.719, "dopants": {"Sr": {"effective_coordination_number": 5.33, "oxygen_bond_angstrom": 2.533, "share_of_its_oxygens_on_Si": 0.44, "share_of_its_oxygens_on_Hf": 0.63}}, "Si_O_Si_bridges": 42, "oxygens_on_one_Si": 12, "O_O_bonds": 0}, "structure_from_the_learned_potentials": {"cell_angstrom": [10.5, 10.5, 30.0], "elements": "Si O O Si Si Si Si O O Si Si O Si O O O O O O Si O O Si O O O O Si O Si O Si O O O O O O Si O O O Si O Si O Si Si O Si O Si Si O O Si O O O O O O O Si O Si O O O O O O O O O Hf Hf Hf O O O Hf O Hf O Hf O Hf Hf Hf O O O Hf O O Hf Hf O O Hf Hf O O O Hf O O Hf O O Hf O O O O O Hf Hf O O Hf O O Hf O O Hf Hf O O O O O O O O O O O Hf O O O O O Sr Sr O Sr Sr Sr Sr Sr Sr Sr O O O Sr O O O O Sr O Sr O", "tags": "000110000011010101110110011001011111011101001111100011011110010010101010121212222212222122112112112121211122111211212122112212222111211211211122111111111111111111111111", "positions_angstrom": [[0.76, 0.581, 5.707], [4.452, 4.374, 7.873], [8.65, 3.185, 6.596], [5.16, 6.207, 11.691], [9.19, 5.861, 9.634], [4.683, 7.5, 6.406], [5.706, 1.906, 5.799], [0.191, 9.733, 6.413], [2.17, 0.05, 5.054], [8.631, 1.666, 6.007], [6.203, 8.675, 13.321], [4.802, 7.054, 10.302], [9.533, 9.768, 7.556], [1.401, 3.02, 16.172], [4.379, 6.017, 5.793], [8.927, 5.621, 11.226], [1.183, 1.844, 6.632], [1.393, 1.166, 10.608], [3.802, 2.329, 16.521], [8.057, 1.719, 11.855], [5.341, 3.475, 5.535], [5.434, 10.276, 9.474], [7.801, 4.649, 11.892], [3.704, 10.429, 7.309], [3.813, 7.754, 7.762], [5.835, 7.131, 12.837], [10.439, 6.931, 9.679], [9.352, 4.511, 7.2], [2.787, 3.875, 5.896], [10.483, 3.797, 15.74], [4.206, 8.718, 5.416], [2.601, 2.091, 15.394], [10.215, 10.155, 8.996], [0.241, 4.639, 14.392], [2.322, 0.502, 15.518], [8.264, 3.215, 11.293], [7.197, 1.58, 5.256], [7.76, 8.687, 13.659], [3.267, 4.178, 9.042], [5.766, 9.488, 11.954], [8.646, 0.603, 7.249], [3.172, 3.368, 10.582], [1.56, 3.396, 6.843], [2.054, 3.38, 8.389], [3.508, 7.191, 9.304], [3.943, 5.423, 12.341], [0.921, 7.727, 10.77], [2.919, 1.704, 10.47], [2.332, 8.088, 9.976], [7.62, 7.162, 7.555], [9.89, 1.242, 5.014], [4.726, 0.668, 8.339], [5.451, 0.224, 11.049], [2.795, 2.714, 13.919], [8.622, 8.436, 7.552], [0.064, 0.128, 10.501], [7.775, 6.607, 9.125], [3.628, 1.569, 9.061], [5.2, 9.091, 14.494], [9.582, 4.357, 8.796], [0.354, 4.46, 6.564], [0.428, 9.24, 11.253], [4.675, 0.869, 5.079], [4.265, 4.461, 6.248], [9.301, 0.815, 11.279], [3.661, 10.243, 5.684], [2.847, 5.692, 9.365], [8.454, 5.859, 6.971], [1.067, 6.939, 12.146], [5.608, 1.663, 7.416], [6.294, 5.022, 11.344], [6.298, 7.531, 6.668], [10.377, 5.248, 21.41], [6.593, 1.519, 24.984], [7.957, 8.626, 20.532], [5.155, 1.518, 23.458], [3.887, 10.21, 20.494], [10.41, 5.013, 23.454], [6.267, 10.267, 23.172], [9.038, 5.012, 24.922], [3.741, 6.773, 22.979], [10.405, 1.517, 23.455], [2.09, 7.156, 18.683], [5.152, 8.519, 23.464], [3.739, 10.271, 22.976], [7.74, 10.266, 24.556], [8.999, 3.258, 22.971], [5.354, 3.555, 17.093], [7.743, 6.765, 24.557], [7.743, 3.262, 24.554], [7.457, 4.68, 16.508], [6.712, 1.874, 16.299], [3.782, 8.523, 24.936], [3.076, 3.613, 20.939], [5.327, 1.336, 21.315], [8.993, 6.768, 22.972], [0.808, 10.253, 20.758], [7.043, 10.372, 21.1], [1.341, 8.518, 24.983], [8.028, 4.62, 20.605], [2.49, 6.768, 24.561], [9.818, 3.309, 20.764], [6.276, 3.266, 23.163], [4.463, 5.234, 17.426], [10.337, 1.435, 21.413], [6.279, 3.194, 20.524], [1.026, 3.265, 23.163], [6.598, 5.014, 24.984], [7.258, 8.565, 18.466], [7.84, 4.68, 13.479], [2.706, 5.534, 20.787], [2.492, 3.265, 24.558], [8.286, 9.484, 17.118], [5.34, 8.931, 21.26], [1.019, 6.767, 23.17], [6.773, 3.482, 18.613], [1.017, 10.268, 23.17], [8.705, 6.656, 20.786], [2.488, 10.269, 24.56], [9.034, 8.517, 24.927], [0.368, 0.024, 18.897], [7.5, 3.243, 15.04], [3.783, 1.518, 24.933], [3.748, 3.264, 22.975], [8.498, 4.891, 18.232], [6.268, 6.768, 23.173], [1.346, 5.015, 24.984], [10.404, 8.518, 23.456], [5.159, 5.015, 23.46], [7.824, 1.765, 20.715], [9.374, 2.607, 15.692], [2.86, 7.397, 15.654], [8.989, 10.268, 22.97], [5.182, 4.698, 21.329], [5.586, 8.14, 17.611], [6.594, 8.517, 24.986], [10.436, 8.332, 21.315], [6.523, 10.373, 19.172], [1.341, 1.521, 24.985], [3.559, 10.314, 18.574], [1.304, 6.906, 20.424], [2.381, 8.831, 20.749], [3.787, 5.016, 24.928], [9.033, 1.512, 24.929], [1.296, 3.365, 20.134], [10.14, 4.924, 16.875], [2.334, 8.867, 13.957], [8.971, 10.323, 14.965], [5.545, 3.894, 15.018], [2.101, 5.6, 16.949], [1.711, 4.627, 12.565], [4.86, 3.207, 12.875], [5.15, 6.746, 15.636], [8.367, 1.277, 18.137], [2.073, 1.798, 18.414], [1.487, 9.003, 17.184], [0.186, 8.74, 14.946], [9.976, 6.475, 19.292], [6.578, 1.362, 11.207], [5.009, 10.405, 16.655], [7.836, 1.734, 13.445], [9.496, 3.248, 18.824], [7.429, 6.538, 19.011], [2.435, 1.054, 20.828], [4.635, 6.605, 19.565], [4.274, 3.085, 19.436], [9.582, 6.911, 13.986], [3.991, 0.944, 11.482]]}, "structure_after_r2SCAN": {"cell_angstrom": [10.5, 10.5, 30.0], "elements": "Si O O Si Si Si Si O O Si Si O Si O O O O O O Si O O Si O O O O Si O Si O Si O O O O O O Si O O O Si O Si O Si Si O Si O Si Si O O Si O O O O O O O Si O Si O O O O O O O O O Hf Hf Hf O O O Hf O Hf O Hf O Hf Hf Hf O O O Hf O O Hf Hf O O Hf Hf O O O Hf O O Hf O O Hf O O O O O Hf Hf O O Hf O O Hf O O Hf Hf O O O O O O O O O O O Hf O O O O O Sr Sr O Sr Sr Sr Sr Sr Sr Sr O O O Sr O O O O Sr O Sr O", "tags": "000110000011010101110110011001011111011101001111100011011110010010101010121212222212222122112112112121211122111211212122112212222111211211211122111111111111111111111111", "positions_angstrom": [[0.76, 0.581, 5.707], [4.452, 4.374, 7.873], [8.65, 3.185, 6.596], [5.367, 6.138, 11.477], [9.207, 5.859, 9.622], [4.683, 7.5, 6.406], [5.706, 1.906, 5.799], [0.191, 9.733, 6.413], [2.17, 0.05, 5.054], [8.631, 1.666, 6.007], [6.239, 8.498, 13.2], [4.847, 7.056, 10.202], [9.533, 9.768, 7.556], [1.51, 2.918, 15.741], [4.379, 6.017, 5.793], [8.905, 5.564, 11.194], [1.183, 1.844, 6.632], [1.473, 1.08, 10.594], [3.816, 1.881, 16.077], [8.146, 1.644, 11.715], [5.341, 3.475, 5.535], [5.45, 10.224, 9.417], [7.758, 4.497, 11.629], [3.704, 10.429, 7.309], [3.813, 7.754, 7.762], [6.333, 7.015, 12.446], [10.447, 6.922, 9.65], [9.352, 4.511, 7.2], [2.787, 3.875, 5.896], [10.513, 3.58, 15.456], [4.206, 8.718, 5.416], [2.569, 1.813, 14.97], [10.273, 10.121, 8.96], [-0.174, 4.214, 14.004], [1.936, 0.323, 15.062], [8.344, 3.101, 11.064], [7.197, 1.58, 5.256], [7.698, 8.712, 13.841], [3.27, 4.168, 9.058], [5.864, 9.449, 11.913], [8.646, 0.603, 7.249], [3.251, 3.367, 10.573], [1.56, 3.396, 6.843], [2.054, 3.38, 8.389], [3.515, 7.175, 9.276], [4.238, 5.462, 12.357], [0.982, 7.67, 10.712], [2.973, 1.699, 10.517], [2.352, 8.11, 9.894], [7.62, 7.162, 7.555], [9.89, 1.242, 5.014], [4.726, 0.668, 8.339], [5.513, 0.156, 10.993], [2.903, 2.482, 13.547], [8.622, 8.436, 7.552], [0.162, 0.058, 10.464], [7.797, 6.627, 9.116], [3.651, 1.563, 9.079], [4.996, 8.593, 14.22], [9.582, 4.357, 8.796], [0.354, 4.46, 6.564], [0.461, 9.161, 11.225], [4.675, 0.869, 5.079], [4.265, 4.461, 6.248], [9.381, 0.709, 11.222], [3.661, 10.243, 5.684], [2.849, 5.688, 9.347], [8.454, 5.859, 6.971], [1.258, 6.849, 12.023], [5.608, 1.663, 7.416], [6.323, 4.881, 10.916], [6.298, 7.531, 6.668], [10.756, 5.07, 20.98], [6.948, 1.333, 24.565], [8.348, 8.458, 20.132], [5.51, 1.332, 23.039], [4.24, 10.06, 20.155], [10.765, 4.828, 23.035], [6.622, 10.081, 22.752], [9.392, 4.826, 24.503], [4.096, 6.588, 22.56], [10.76, 1.332, 23.036], [2.568, 7.052, 18.4], [5.507, 8.334, 23.045], [4.094, 10.085, 22.557], [8.095, 10.081, 24.137], [9.354, 3.072, 22.552], [5.321, 3.085, 16.927], [8.098, 6.58, 24.137], [8.098, 3.077, 24.135], [7.847, 4.779, 15.975], [6.804, 1.686, 16.126], [4.136, 8.337, 24.517], [3.399, 3.272, 20.477], [5.684, 1.165, 20.898], [9.348, 6.582, 22.552], [1.153, 10.065, 20.442], [7.401, 10.162, 20.684], [1.696, 8.332, 24.564], [8.378, 4.441, 20.251], [2.845, 6.582, 24.142], [10.202, 3.136, 20.336], [6.631, 3.08, 22.744], [4.669, 4.898, 17.23], [10.705, 1.274, 21.001], [6.777, 3.061, 20.183], [1.381, 3.08, 22.744], [6.953, 4.828, 24.565], [7.676, 8.366, 18.05], [7.488, 4.419, 13.186], [3.046, 5.224, 20.318], [2.847, 3.08, 24.138], [8.925, 9.211, 16.836], [5.704, 8.742, 20.843], [1.374, 6.582, 22.751], [7.013, 3.404, 18.22], [1.372, 10.083, 22.751], [9.178, 6.524, 20.37], [2.843, 10.083, 24.141], [9.388, 8.332, 24.507], [0.614, -0.245, 18.606], [7.598, 3.084, 14.846], [4.138, 1.332, 24.513], [4.103, 3.078, 22.556], [8.711, 4.699, 17.801], [6.623, 6.583, 22.753], [1.701, 4.829, 24.564], [10.759, 8.333, 23.037], [5.514, 4.829, 23.04], [8.196, 1.545, 20.293], [9.433, 2.37, 15.668], [2.761, 6.363, 15.11], [9.344, 10.083, 22.55], [5.494, 4.432, 20.865], [6.062, 7.846, 17.128], [6.948, 8.331, 24.567], [10.784, 8.145, 20.938], [6.895, 10.131, 18.734], [1.695, 1.335, 24.566], [3.896, 10.088, 18.253], [1.787, 6.765, 20.136], [2.744, 8.683, 20.488], [4.142, 4.831, 24.509], [9.388, 1.327, 24.51], [1.625, 3.16, 19.592], [10.382, 4.8, 16.538], [2.369, 8.348, 13.816], [9.466, 10.192, 14.582], [5.63, 3.651, 14.932], [2.257, 5.112, 17.122], [2.021, 4.872, 13.145], [5.005, 3.136, 12.696], [5.185, 6.221, 15.291], [8.682, 1.083, 17.762], [2.261, 1.391, 17.96], [0.917, 8.405, 17.018], [0.225, 8.189, 14.73], [10.494, 6.457, 18.894], [6.656, 1.286, 11.109], [5.252, 10.048, 16.318], [7.976, 1.643, 13.302], [9.755, 3.099, 18.438], [7.88, 6.375, 18.66], [2.772, 0.921, 20.462], [5.03, 6.416, 19.183], [4.455, 2.69, 18.901], [9.235, 6.513, 14.105], [4.087, 0.891, 11.443]]}, "run_times": ["melt and quench of 2 cells with the learned potential PET-MAD, 64 runs (168 atoms): 3,206 to 5,577 s each on 4 vCPUs (AMD EPYC, Intel Xeon).", "r²SCAN relaxation, 128 runs (168 atoms): 98 to 1,326 s each on 16 vCPUs (AMD EPYC, Intel Xeon).", "HSE06 single point, 4 runs (168 atoms): 426 to 1,154 s each on 16 vCPUs (AMD EPYC, Intel Xeon)."]}